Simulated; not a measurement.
{"formula": "C8H19N2O2PS2", "space_group": "P-1", "property": "spin–orbit splittings at the band edges", "method": {"name": "r²SCAN with spin–orbit coupling", "program": "dft", "known_error": "In our tests on 11 semiconductors with no atom heavier than tellurium, r²SCAN's split-off energies were typically 5% under the measured ones (in Carrier and Wei, arXiv:cond-mat/0403409), while its gaps are usually too narrow, and its spin splittings have had only one test against measurement (Sakano et al., arXiv:1205.3005)."}, "notes": ["The bands, and so the gap, were made self-consistent with spin–orbit coupling, with no atom moved.", "The crystal has an inversion, which with time reversal keeps every level twofold, so no band's spins are split.", "Coordinates of k are in the reciprocal axes of the conventional cell.", "The remaining notes are on the crystal's structure and ground state.", "In a crystal of molecules, the gap in r²SCAN+rVV10 was typically 35 to 45% narrower than by G₀W₀ in our tests."], "structure": {"cell": {"a": 7.188, "b": 9.75, "c": 9.916, "alpha": 80.1, "beta": 77.78, "gamma": 70.95}, "sites": [["C", "2i", 0.0487, 0.4774, 0.1944], ["C", "2i", 0.142, -0.0031, 0.3304], ["C", "2i", 0.1363, 0.8469, 0.3158], ["C", "2i", 0.1539, 0.45, 0.7265], ["C", "2i", 0.2066, 0.5384, 0.5918], ["C", "2i", 0.3406, 0.7366, 0.2953], ["C", "2i", 0.3875, 0.6891, 0.9118], ["C", "2i", 0.3874, 0.8955, 0.7311], ["H", "2i", -0.0064, 0.0766, 0.3373], ["H", "2i", 0.0394, 0.8092, 0.405], ["H", "2i", 0.0514, 0.3715, 0.1703], ["H", "2i", 0.0816, 0.5425, 0.0964], ["H", "2i", 0.0874, 0.5681, 0.5299], ["H", "2i", 0.1646, 0.4579, 0.2571], ["H", "2i", 0.2011, -0.0082, 0.4247], ["H", "2i", 0.2263, 0.6384, 0.6137], ["H", "2i", 0.2403, 0.0339, 0.2425], ["H", "2i", 0.2687, 0.4244, 0.7916], ["H", "2i", 0.2532, 0.9136, 0.9317], ["H", "2i", 0.2993, 0.6769, 1.0142], ["H", "2i", 0.3317, 0.6286, 0.2874], ["H", "2i", 0.345, 0.4777, 0.5312], ["H", "2i", 0.3809, 0.0812, 0.599], ["H", "2i", 0.36, 0.6247, 0.8427], ["H", "2i", 0.414, 0.7293, 0.3832], ["H", "2i", 0.4306, 0.7721, 0.2007], ["H", "2i", 0.4538, 0.35, 0.0804], ["P", "2i", 0.1589, 0.17, 0.7961], ["O", "2i", 0.0509, 0.8552, 0.1899], ["O", "2i", 0.159, 0.3091, 0.688], ["N", "2i", 0.3217, 0.0439, 0.6971], ["N", "2i", 0.3274, 0.8425, 0.8602], ["S", "2i", 0.2187, 0.1658, 0.9771], ["S", "2i", 0.4631, 0.2128, 0.3894]], "relaxed_in": "r²SCAN+rVV10", "starting_structure": "a measured one from the Crystallography Open Database"}, "values": {"r²SCAN_gap_without_the_coupling_eV": 4.06, "r²SCAN_gap_with_the_coupling_eV": 4.06, "valence_top_at": "near k = (0.42, 0.4, −0.15)", "conduction_bottom_at": "near k = (0.38, 0.21, 0.38)", "valence_spin_splitting_meV": 0, "valence_spin_splitting_coefficient_α_eV_Å": 0, "conduction_spin_splitting_meV": 0, "conduction_spin_splitting_coefficient_α_eV_Å": 0}, "ground_state": {"method": "r²SCAN+rVV10", "program": "dft", "energy_above_hull_meV_per_atom": 116, "magnetic_order": "none"}, "notes_on_the_results": {"notes": ["Without the coupling, neither edge is a threefold level that lies clear of the other bands, so no split-off energy is given.", "The remaining notes are on the crystal's structure and ground state.", "Its volume ends 6% smaller than in the measured structure from which it began. The calculation leaves out thermal and zero-point expansion."]}, "run_times": {"this_property": ["r²SCAN single point, 2 runs (68 atoms): 6 s (18 k-points) and 14 s (72 k-points) on 16 vCPUs (AMD EPYC).", "r²SCAN single point with band energies, 3 runs (68 atoms, 18 k-points): from 10 s (bands at 15 k-points) to 23 s (bands at 82 k-points) on 16 vCPUs (AMD EPYC), summing to 50 s.", "r²SCAN+SOC single point with band energies (68 atoms, 18 k-points, with a search for the band edges over many further k-points): 21 s on 16 vCPUs (AMD EPYC).", "Together these used 24 vCPU-minutes."]}}